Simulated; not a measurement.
{"formula": "Sr2SmSbO6", "space_group": "P2_1/c", "property": "point defect", "of": {"defect": "Sb on Sm's site"}, "method": {"name": "HSE06 supercell at one k-point, with the atoms held where r²SCAN left them after a search in PBEsol, and corrected for its size", "program": "VASP 6.6.1, with our DFT code for the band gap and the permittivities, and pydefect 0.10.1 for the correction"}, "notes": ["Charges from +2 to −4 were calculated, in a supercell of 80 atoms whose images lie 11.7 Å apart. There, at one mean-value k-point, away from Γ, VASP relaxed 27 defect structures with PBEsol, and then, with r²SCAN, the best at each charge that the defect held. A relaxation stops, often at its first step in the second functional, once it is predicted to gain under 4 meV more in the first or 8 meV in the second, and that gain is counted. One that runs out of steps may have up to 50 meV left. The size correction (after Kumagai and Oba) uses a static permittivity of 15.8 to 18.6 by axis.", "Only the nearest neighbours are listed, so longer bonds may be left out.", "The remaining notes are on the crystal's structure and ground state.", "Sm is calculated as trivalent, with its 4f electrons held in the core, so their moment and levels are left out. Its PAW file is pslibrary's, regenerated with an added f projector that was set by agreement with VASP.", "Sm's empty 4f level may really lie below the conduction band, and narrow the gap.", "The gap in r²SCAN is usually too narrow, unless a real 4f level lies inside it.", "The ground state's values with spin–orbit coupling are our DFT code's without it, plus the changes that VASP finds in r²SCAN, since our DFT code can't add it with our PAW files that hold 4f electrons in the core."], "caution": "Some of these results are doubtful; see the notes after them.", "values": {"host_band_gap_eV": 5.63, "stable_charges": null, "transition_levels": [{"charges": "+2/0", "above_valence_band_eV": 2.91, "below_conduction_band_eV": 2.72}, {"charges": "0/-2", "above_valence_band_eV": null, "below_conduction_band_eV": null}, {"charges": "-2/-4", "above_valence_band_eV": null, "below_conduction_band_eV": null}]}, "structure": {"cell": {"a": 5.859, "b": 5.948, "c": 10.159, "beta": 124.89}, "sites": [["Sr", "4e", 0.2602, 0.0388, 0.7503], ["Sm", "2a", 0, 0, 0], ["Sb", "2d", 0.5, 0, 0.5], ["O", "4e", 0.1845, 0.0268, 0.2691], ["O", "4e", 0.2714, 0.6933, 0.0429], ["O", "4e", 0.3582, 0.2276, 0.0473]], "relaxed_in": "r²SCAN", "starting_structure": "a calculated one from the Materials Project"}, "ground_state": {"method": "r²SCAN", "program": "our DFT code", "energy_above_hull_meV_per_atom": 0, "magnetic_order_without_4f_moments": "none"}, "notes_on_the_results": {"notes": ["VASP then ran HSE06 on seven of the defect's structures and on the perfect cell, with the atoms held. Those are the states that were stable in r²SCAN or might become so, and the hybrid hasn't tested any other charge. The valence-band top is the perfect cell's highest level, moved by r²SCAN's step from its k-point to the true top, and the gap of 5.6 eV is HSE06's by our DFT code. These values leave out spin–orbit coupling, which hardly changes the ground state's gap. The 4f electrons of Sm are held in the core, so any band edge, level or trapping that they would bring is left out.", "The study in r²SCAN has these doubts. At a charge of −2, but for the move of the conduction-band bottom to HSE06's, electrons are bound hardly more deeply than in the perfect crystal, if at all, and may lie on the host. So that charge isn't counted. At a charge of −4, but for the move of the conduction-band bottom to HSE06's, electrons are bound hardly more deeply than in the perfect crystal, if at all, and may lie on the host. So that charge isn't counted. Whether a charge more negative than 0 is stable isn't known, since that turns on an energy that this method can't give. The hybrid ran only on its structures, so a level beside a charge of −2 and −4 isn't settled here either.", "As the Fermi level rises through the gap, the defect's charge seems to go from +2 to 0, then −2, then −4. (+2/0) lies 2.91 eV above the valence-band top and 2.72 eV below the conduction-band bottom. It takes more than one electron at once (negative U), and there the charge +1 lies 0.36 eV higher. (0/−2) isn't settled, and came out 4.68 eV above the valence-band top and 0.95 eV below the conduction-band bottom. It takes more than one electron at once (negative U), and there the charge −1 lies 0.37 eV higher. (−2/−4) isn't settled, and came out 4.96 eV above the valence-band top and 0.67 eV below the conduction-band bottom. It takes more than one electron at once (negative U), and there the charge −3 lies 0.40 eV higher.", "Counting from the valence-band top, the study from r²SCAN's energies, in the same gap, has (+2/0) at 2.99 eV; (0/−2) at 4.77 eV; (−2/−4) at 5.06 eV. Not all of that study's levels are settled.", "At a charge of +2, it has 6 O at 2.04 Å, where Sm had 6 O at 2.30 Å. At a charge of 0, it has 6 O at 2.26 to 2.30 Å, where Sm had 6 O at 2.30 Å. At a charge of −2, it has 6 O at 1.94 to 2.49 Å, where Sm had 6 O at 2.30 Å. At a charge of −4, it has 5 O at 1.93 to 2.44 Å, where Sm had 6 O at 2.30 Å (of which 1 O is now 2.66 Å away).", "HSE06 often makes so wide a gap too narrow, by a few tenths of an eV or, in the widest, by over 2 eV, so levels may lie further from one edge or both than is given, and one just inside the true gap may be missed.", "The remaining notes are on the crystal's structure and ground state.", "Learned potentials relaxed some other structures of this formula and put them higher, and DFT didn't calculate them, so one may still be lower."], "on_the_method": {"known_error": "This sort of defect wasn't checked systematically, but donors' levels deeper than 0.1 eV were 0.3 eV from measured ones on average, and anion vacancies' 0.5 eV."}}, "run_times": {"this_property": ["Our DFT code, r²SCAN single point (20 atoms, 36 k-points): 9 s on 4 vCPUs (Intel Xeon).", "Our DFT code, HSE06 single point with band energies (20 atoms, 24 k-points, bands at 3 k-points): 2.2 min on 16 vCPUs (Intel Xeon).", "Our DFT code, r²SCAN single point with band energies (20 atoms, 64 k-points, bands at 4 k-points): 31 s on 4 vCPUs (Intel Xeon).", "Our DFT code, r²SCAN DFPT Γ-point phonons, permittivity and Born charges with their ground state (20 atoms, 36 k-points, 144-point k-mesh for the field's response in a reduced basis): 7.5 min on 16 vCPUs (AMD EPYC).", "pydefect, finite-size charge corrections, 34 runs: 1 to 4 s each on 4 vCPUs (AMD EPYC), summing to 75 s.", "Its runs, timed or not, include those on the perfect crystal, and the semilocal search for the defect's structures."]}}